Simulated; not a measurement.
{"formula": "HfTi3O8", "space_group": "P-1", "property": "band gap", "method": {"name": "HSE06, without phonons or spin–orbit coupling, but for the values that name the coupling", "program": "dft"}, "notes": ["HSE06's band edges were sought on its k-mesh, at points where the ground state's bands lie at or near their edges, and where its own levels pointed to a narrower gap. So a place that symmetry doesn't fix is usually taken from those bands, and is only rough.", "The change that spin–orbit coupling makes to the gap is from HSE06 made self-consistent with it.", "Coordinates of k are in the reciprocal axes of the conventional cell."], "structure": {"cell": {"a": 4.891, "b": 5.16, "c": 9.853, "alpha": 91.16, "beta": 90.99, "gamma": 99.23}, "sites": [["Hf", "2i", 0.2148, 0.2923, 0.228], ["Ti", "2i", 0.2172, 0.2761, 0.7245], ["Ti", "2i", 0.2349, 0.7904, 0.5234], ["Ti", "2i", 0.2372, 0.7901, 0.0265], ["O", "2i", 0.0377, 0.0412, 0.3764], ["O", "2i", 0.0461, 0.0427, 0.8702], ["O", "2i", 0.0598, 0.5562, 0.3781], ["O", "2i", 0.0687, 0.5327, 0.881], ["O", "2i", 0.4231, 0.6312, 0.6524], ["O", "2i", 0.4411, 0.1368, 0.5934], ["O", "2i", 0.4409, 0.6567, 0.1605], ["O", "2i", 0.4441, 0.1448, 0.0863]], "relaxed_in": "r²SCAN", "starting_structure": "an ordered model of a disordered alloy, made by putting other elements into a structure from the Materials Project or the Crystallography Open Database and relaxing it with the learned potential PET-OMat"}, "values": {"band_gap_eV": 4.06, "gap_type": "indirect", "valence_top_at": "Γ", "conduction_bottom_at": "zone-boundary point k = (0.5, −0.5, 0)", "least_direct_gap_eV": 4.18, "least_direct_gap_at": "near k = (0.44, 0.12, −0.01)", "band_gap_with_spin_orbit_eV": 4.06, "least_direct_gap_with_spin_orbit_eV": 4.18}, "ground_state": {"method": "r²SCAN", "program": "dft", "energy_above_hull_meV_per_atom": 50, "band_gap_eV": 2.87, "band_gap_with_spin_orbit_eV": 2.87, "magnetic_order": "none"}, "notes_on_the_results": {"on_the_method": {"known_error": "In our tests on 35 oxides of early transition metals to which it gave over 4 eV, HSE06's gap was always wider than the measured one, mostly an edge of absorption, by 1.0 eV on average."}}, "run_times": {"this_property": ["HSE06 single point with band energies, 2 runs (24 atoms): 16 s (16 k-points, bands at 2 k-points) and 41 s (50 k-points, bands at 9 k-points) on 16 vCPUs.", "HSE06+SOC single point with band energies (24 atoms, 16 k-points, bands at 2 k-points): 91 s on 32 vCPUs (AMD EPYC).", "Together these used 64 vCPU-minutes."]}}